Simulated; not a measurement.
{"formula": "GaV4S8", "space_group": "F-43m", "property": "relaxed structure and ground state", "method": {"name": "HSEsol", "program": "dft", "in_general": "The crystal is relaxed with density functional theory in a plane-wave PAW code, using HSEsol, a hybrid of PBEsol with a quarter of exact exchange at short range, with spin. DFT starts from a learned potential's guess (PET-MAD or PET-OMat) where that lies near the starting structure, and from the starting structure too where the guess goes far. A few collinear magnetic orders are tried wherever a moment survives, and the relaxation keeps the starting symmetry unless such an order lowers it. All this is at 0 K, for perfectly ordered crystals, without zero-point energy, spin–orbit coupling, a Hubbard U or long-range dispersion forces. Here r²SCAN relaxes each crystal first and searches its magnetic orders. HSEsol then relaxes it again on a coarser k-mesh, and its energy is corrected to the usual mesh by the change that r²SCAN shows between the two. In HSE06, where we tested it, that leaves an error of about 2 meV per atom in an insulator, and up to 20 in a metal. Where both functionals give a crystal no moments and a gap of over 0.15 eV, and r²SCAN shows that the coarser mesh displaces its structure, that is corrected in the same way.", "caveats": ["HSEsol keeps HSE06's screening length, which HSE06's authors chose partly by its agreement with 13 solids' measured band gaps, and this crystal may have been among them."]}, "caution": "Some of these results are doubtful; see the notes after them.", "structure": {"cell": {"a": 9.707}, "sites": [["Ga", "4a", 0, 0, 0], ["V", "16e", 0.3893, 0.3893, 0.3893], ["S", "16e", 0.1353, 0.1353, 0.1353], ["S", "16e", 0.6256, 0.6256, 0.6256]], "relaxed_in": "HSEsol", "starting_structure": "a measured one from the Crystallography Open Database", "before_relaxation": {"space_group": "F-43m", "cell": {"a": 9.661}, "sites": [["Ga", "4a", 0, 0, 0], ["V", "16e", 0.394, 0.394, 0.394], ["S", "16e", 0.1358, 0.1358, 0.1358], ["S", "16e", 0.6293, 0.6293, 0.6293]]}}, "values": {"volume_Å3_per_atom": 17.59, "density_g_per_cm3": 3.85, "formation_energy_eV_per_atom": -1.221, "band_gap_eV": 0.83, "least_direct_gap_eV": 1.24, "magnetic_order": "ferromagnetic", "net_spin_moment_μB_per_formula_unit": 7.0, "largest_atomic_spin_moment_μB": 1.59}, "measured": ["Measured at an unlisted temperature: a = 9.661 Å (Pocha et al., Chemistry of Materials 12, 2882, 2000; COD 4002263). The relaxed volume is 1.4% larger. In the measured cell, the relaxed fractional coordinates put every atom within 0.08 Å of its measured place."], "notes_on_the_results": {"notes": ["Relaxed GaV₄S₈: space group F-43m, 13 atoms in the primitive cell, 17.59 Å³ per atom, 3.85 g/cm³", "Neighbours: Ga has 4 S at 2.27 Å [GaS₄ tetrahedron]. V has 6 S (3 at 2.30 and 3 at 2.49 Å) and 3 V at 3.04 Å [VS₆ octahedron, angles 79 to 97°]. S1 has 1 Ga at 2.27 Å and 3 V at 2.49 Å. S2 has 3 V at 2.30 Å.", "Formation energy: −1.221 eV per atom, from α-Ga (space group Cmce), bcc V (space group Im-3m, ferromagnetic in the lowest state that our search found in HSEsol, unlike the real metal) and orthorhombic S₈ (space group Fddd).", "Magnetism: ferromagnetic, with a net moment of 7.00 μB per formula unit (μ₀M = 0.357 T). The moments within atomic spheres, whose radii are about 0.4 of each atom's shortest bond and so grow with it, are V 1.59 and 1.51; S1 −0.06; S2 −0.12 μB. r²SCAN's lowest order has no gap, so the orders were also searched in r²SCAN with a U, and its best with opposed spins was then relaxed in HSEsol too. In HSEsol that lies 7.9 meV per V above parallel spins. In r²SCAN itself, the best order with opposed spins lies 13.5 meV per V above parallel spins. The parallel state has little or no gap there.", "The d or f electrons can settle in several states. Started from orbitals that a U had ordered, they end 25 meV per atom lower than from the usual start, before HSEsol moves any atom, and that state is given. The U itself isn't in the result.", "This state strains the crystal by up to 0.6% and shifts atoms by up to 0.07 Å, which is averaged out in the structure above. Before that averaging, 1/4 of V has 6 S at 2.30 to 2.49 Å, 1/4 has 6 S at 2.28 to 2.51 Å and half has 6 S at 2.28 to 2.49 Å.", "HSEsol began from r²SCAN's result, and ran on a coarser k-mesh. r²SCAN makes this crystal a metal, unlike HSEsol, so it can't correct the energy for that mesh, which may leave it off by a few meV per atom.", "r²SCAN had relaxed the crystal to 17.57 Å³ per atom.", "Band gap (HSEsol): 0.83 eV, from the top of the valence bands in the majority spin to the bottom of the conduction bands in the other. The least direct gap within one spin is 1.24 eV. That is in the zone of the magnetic cell, which is twice as large as the crystal's primitive cell and folds its bands. On this structure r²SCAN has no gap."]}, "run_times": {"this_calculation": ["r²SCAN single point, 11 runs: from 7 s (13 atoms, 5×5×5 k-mesh, light settings) to 39 s (26 atoms, 32 k-points, spin-polarised) on 4 vCPUs (AMD EPYC), summing to 3.3 min.", "r²SCAN single point, 8 runs (26 atoms, spin-polarised): from 13 s (108 k-points, light settings) to 2.5 min (200 k-points) on 16 vCPUs, summing to 7.0 min.", "r²SCAN relaxation, 3 runs (spin-polarised): from 13 s (13 atoms, 6×6×6 k-mesh, 6 steps) to 70 s (26 atoms, 96 k-points, 11 steps) on 16 vCPUs (AMD EPYC), summing to 99 s.", "r²SCAN+U single point, 4 runs: from 4 s (13 atoms, 4×4×4 k-mesh, light settings) to 2.4 min (26 atoms, 32 k-points, spin-polarised, light settings) on 4 vCPUs (AMD EPYC), summing to 3.2 min.", "r²SCAN+U single point (26 atoms, 32 k-points, spin-polarised, light settings): 58 s on 16 vCPUs (Intel Xeon).", "r²SCAN+U search for the lowest filling of the orbitals, 2 runs (13 atoms, 16 k-points, spin-polarised, light settings): 6 to 62 s each on 4 vCPUs (AMD EPYC).", "r²SCAN+U single point, 10 runs (spin-polarised): from 6 s (13 atoms, 3×3×3 k-mesh, light settings) to 45 s (13 atoms, 4×4×4 k-mesh) on 4 vCPUs (AMD EPYC), summing to 4.3 min.", "r²SCAN+U single point (26 atoms, 108 k-points, spin-polarised): 97 s on 16 vCPUs (Intel Xeon).", "HSEsol single point, 2 runs (13 atoms, 4×4×4 k-mesh, spin-polarised): 91 s to 3.2 min each on 16 vCPUs (Intel Xeon).", "HSEsol single point, 7 runs (26 atoms, 32 k-points, spin-polarised): 3.6 to 20 min each on 32 vCPUs, summing to 62 min.", "PBEsol+U single point, 5 runs (spin-polarised): from 4 s (13 atoms, 16 k-points) to 19 s (26 atoms, 8 k-points) on 4 vCPUs (AMD EPYC), summing to 58 s.", "PBEsol+U search for the lowest filling of the orbitals, 5 runs (spin-polarised, light settings): from 38 s (13 atoms, 16 k-points) to 5.2 min (26 atoms, 8 k-points) on 4 vCPUs (AMD EPYC), summing to 16 min.", "PBEsol+U single point, 13 runs (spin-polarised): from 6 s (13 atoms, 16 k-points) to 18 s (26 atoms, 8 k-points) on 4 vCPUs (AMD EPYC), summing to 2.7 min.", "HSEsol relaxation, 3 runs (26 atoms, 32 k-points, spin-polarised): from 8.7 min (5 steps) to 70 min (9 steps) on 32 vCPUs (AMD EPYC), summing to 1.7 h.", "HSEsol relaxation (13 atoms, 4×4×4 k-mesh, spin-polarised, 5 steps): 6.0 min on 16 vCPUs (AMD EPYC).", "r²SCAN single point with band energies, 3 runs (26 atoms, 200 k-points, spin-polarised): from 50 s (bands at 18 k-points) to 2.6 min (bands at 116 k-points) on 16 vCPUs, summing to 4.9 min.", "HSEsol single point with band energies, 2 runs (26 atoms, 32 k-points, bands at 3 k-points, spin-polarised): 9.4 to 15 min each on 32 vCPUs.", "Together these used 110 vCPU-hours."]}}